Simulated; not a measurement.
{"formula": "PbS", "space_group": "Fm-3m", "property": "a dopant's or impurity's charge states, levels and formation energy", "of": {"defect": "B on Pb's site"}, "series": ["Guests on Pb's site in PbS (Fm-3m)", "B on Pb's site in different crystals"], "results": {"r²SCAN+rVV10": {"method": {"name": "r²SCAN+rVV10 supercell at one k-point, searched from several starting structures in PBEsol, corrected for its size, and set against HSE06's band edges, with the energies of the states that are stable or nearly so from a larger supercell of 128 atoms at four k-points", "program": "VASP 6.6.1 for the supercells and the alignment of the band edges, and our DFT code for the host's permittivities, gap in HSE06 and competing phases, with our own scripts for the search, the relaxations and the size correction", "known_error": "As it's run here, 23 levels of single acceptors were 0.20 eV from measured ones on average, or 48% of their mean depth, and mostly too deep. It gave no value for 1 more, which may be the harder ones. For impurities of all sorts it missed our pass mark in Ge, since it lacked over a fifth of the levels and it often mistook the change from one guest to another: 29 levels were 24% of the gap off on average, and mostly too high. The tests of the method as it's run here weren't blind: the calculation, and our rules for which values count, were refined after results on those cases had been seen, though nothing was fitted to them. With earlier builds and no larger supercell, a blind test missed our pass mark on 15 acceptors, whose depths were 0.20 eV from measured ones on average (75% of the mean depth), and mostly too large. Formation energies were checked only for 8 interstitial 3d metals in Si, and were 0.43 eV (16%) from measured ones on average, and mostly too low.", "formation_energies": "They are VASP's, all raised by 0.01 eV, which is our DFT code's difference from it on single points at a charge of +1, each with its own elements. That is because VASP's PAW files here are lighter."}, "values": {"host_band_gap_in_HSE06_eV": 0.8, "stable_charges": [1, 0], "transition_levels": [{"charges": "+1/0", "rests_on": "a hydrogen-like model with r²SCAN's band mass", "above_valence_band_eV": 0.8, "below_conduction_band_eV": 0.0, "kind": "shallow donor"}], "formation_energy_with_fermi_level_at_valence_band_top_eV": {"+1": 0.78, "0": 1.58}, "formation_energy_with_fermi_level_in_mid_gap_eV": 1.18, "growth_for_these_energies": {"favours_the_defect": "most", "chemical_potentials_from_elements_at_0_K_eV": {"B": -0.24, "Pb": -0.54}, "in_equilibrium_with": ["solid B₆S from our own calculations", "solid Pb₂B₂S₅ from the Materials Project"]}}, "bader_charges": {"method": "Bader's partition of r²SCAN+rVV10's density in our DFT code, on VASP's structures and spins, in units of e. They are usually much smaller than formal charges.", "by_the_cell's_charge": {"+1": {"guest": 1.72, "atom_that_it_replaces": 1.06, "nearest_neighbours": [{"element": "S", "count": 3, "mean_charge": -1.16, "in_the_perfect_crystal": -1.06}]}}}, "second_code": {"method": "Our DFT code repeated the stable states in r²SCAN+rVV10 as single points on VASP's structures and spins, with its own PAW files and its own energies of the elements. It then searched each for a lower electronic state, with the spin free and the atoms held. The structures, the band edges, any change in a larger supercell and any hydrogen-like estimate are taken from the first calculation, so those aren't checked.", "formation_energy_from_the_elements_in_mid_gap": {"VASP_eV": 1.48, "dft_eV": 1.49, "difference_as_percent": 0.5}, "search_by_charge": {"+1": "It found no state more than 0.05 eV lower."}}}, "HSE06": {"method": {"name": "HSE06 supercell at one k-point, with the atoms relaxed from where r²SCAN+rVV10 left them after a search in PBEsol, and corrected for its size, with r²SCAN+rVV10's changes of energy in a larger supercell of 128 atoms at four k-points", "program": "Our DFT code, after the semilocal runs in VASP 6.6.1, with our own scripts for the search, the relaxations and the size correction", "known_error": "As it's run here, 22 levels of single acceptors were 0.12 eV from measured ones on average, or 29% of their mean depth. It gave no value for 2 more, which may be the harder ones. For impurities of all sorts it missed our pass mark in Ge, since it lacked over a fifth of the levels and it often mistook the change from one guest to another: 30 levels were 24% of the gap off on average, and mostly too high. The tests of the method as it's run here weren't blind: the calculation, and our rules for which values count, were refined after results on those cases had been seen, though nothing was fitted to them."}, "values": {"host_band_gap_eV": 0.8, "stable_charges": [1, 0], "transition_levels": [{"charges": "+1/0", "rests_on": "a hydrogen-like model with r²SCAN's band mass", "above_valence_band_eV": 0.8, "below_conduction_band_eV": 0.0, "kind": "shallow donor"}]}}, "DD-RSH-CAM": {"method": {"name": "DD-RSH-CAM supercell at one k-point, with the atoms relaxed from where r²SCAN+rVV10 left them after a search in PBEsol, and corrected for its size, with r²SCAN+rVV10's changes of energy in a larger supercell of 128 atoms at four k-points", "program": "Our DFT code, after the semilocal runs in VASP 6.6.1, with our own scripts for the search, the relaxations and the size correction", "known_error": "As it's run here, 20 levels of single acceptors were 0.53 eV from measured ones on average, or 122% of their mean depth, and mostly too deep. We count that as a miss. It gave no value for 4 more, which may be the harder ones. For impurities of all sorts it missed our pass mark in Ge, since it lacked over a fifth of the levels and it often mistook the change from one guest to another: 30 levels were 23% of the gap off on average, and mostly too high. The tests of the method as it's run here weren't blind: the calculation, and our rules for which values count, were refined after results on those cases had been seen, though nothing was fitted to them."}, "values": {"host_band_gap_eV": 0.59, "stable_charges": [1, 0], "transition_levels": [{"charges": "+1/0", "rests_on": "a hydrogen-like model with r²SCAN's band mass", "above_valence_band_eV": 0.59, "below_conduction_band_eV": 0.0, "kind": "shallow donor"}]}}}, "agreement": "The functionals r²SCAN+rVV10, HSE06 and DD-RSH-CAM agree that this defect can turn positive (a donor level), and that it is stable at a charge of +1 and 0. A level counts here however deep it is, and needn't dope the crystal. The one level that can be compared is (+1/0): r²SCAN+rVV10, HSE06 and DD-RSH-CAM make it shallow by the same hydrogen-like model, and differ by under 1% of the gap. These results aren't independent: the hybrids start from r²SCAN+rVV10's structures and spins, or from each other's, and try no other charge, and r²SCAN+rVV10 takes HSE06's band edges.", "formation_energy_from_the_elements_in_mid_gap": {"about": "The guest comes from its element at 0 K, and any atom that it replaces returns to its own, so no compound limits their chemical potentials. The Fermi level is in the middle of HSE06's gap, and each method has its own lowest charge there. The elements have r²SCAN's structures and magnetic orders in each method, but for weak moments and moves worth under 0.05 eV, and any change that r²SCAN found in a larger supercell is added in each. Unless it's noted otherwise, the r²SCAN and rev-vdW-DF2 values are VASP's, shifted by our DFT code's difference from it on single points in r²SCAN. The HSE06 value comes from the same code and supercells as its levels, with no dispersion forces. The rev-vdW-DF2 value comes from single points in VASP on r²SCAN's structures and spins, at each charge within 0.5 eV of the lowest in r²SCAN. HSE06's and rev-vdW-DF2's formation energies haven't been checked against measurements.", "r²SCAN+rVV10": {"program": "VASP, shifted towards our DFT code", "charge": 1, "energy_eV": 1.49}, "HSE06": {"program": "our DFT code", "charge": 1, "energy_eV": 1.05, "by_charge_with_fermi_level_at_valence_band_top_eV": {"+1": 0.65}}, "rev-vdW-DF2": {"program": "VASP, shifted towards our DFT code", "charge": 1, "energy_eV": 1.55}, "agreement": {"on_the_sign": "they agree", "spread_eV": 0.5, "spread_as_percent_of_the_mean_size": 37}}, "explaining_quantities": {"about": "These are for the first supercell, and the charges that came out stable, except those whose energy is only an estimate. Each functional relaxes from the last one's structure, and stops once it's predicted to gain under 8 meV more (16 in r²SCAN, after its first step), so distances may be a few hundredths of an Å off its own minimum, or still the last one's. One k-point can split bonds that should be equal, by as much as 6% for a soft centre in a narrow gap, and so a splitting of that size doesn't show a real distortion. A guest's move off its site may be false too. Orbitals are Kohn–Sham ones at the supercell's one k-point, which misses the band edges, and count from that functional's own valence-band top with no correction for the cell's charge, so they aren't transition levels. The nearest atoms needn't all be bonded.", "host_band_edges_on_r²SCAN+rVV10's_structure_with_the_mean_potentials_aligned": {"r²SCAN+rVV10": {"valence_band_top_eV": 0.0, "conduction_band_bottom_eV": 0.6}, "HSE06": {"valence_band_top_eV": -0.15, "conduction_band_bottom_eV": 0.66}}, "host_static_permittivity_in_r²SCAN_principal_values": [217.1, 217.1, 217.1], "r²SCAN+rVV10": {"moments_and_shares": "within VASP's atomic spheres", "nearest_atoms_of_the_replaced_atom_Å": {"S": [2.97, 2.97, 2.97, 2.97, 2.97, 2.97]}, "by_charge": {"+1": {"nearest_atoms_Å": {"S": [1.82, 1.84, 1.84], "Pb": [3.3, 3.3, 3.35]}, "guest_off_its_site_Å": 1.39, "largest_move_of_a_host_atom_Å": 0.67, "the_cell's_moment_μB": 0, "highest_filled_orbital": {"eV": -0.47, "percent_on_the_guest": 0}, "lowest_empty_orbital": {"eV": 0.9, "percent_on_the_guest": 2}}}}, "HSE06": {"moments_and_shares": "Hirshfeld's and Voronoi's, in our DFT code", "nearest_atoms_of_the_replaced_atom_Å": {"S": [2.97, 2.97, 2.97, 2.97, 2.97, 2.97]}, "by_charge": {"+1": {"nearest_atoms_Å": {"S": [1.82, 1.83, 1.83], "Pb": [3.28, 3.28, 3.32]}, "guest_off_its_site_Å": 1.41, "largest_move_of_a_host_atom_Å": 0.67, "the_cell's_moment_μB": 0, "highest_filled_orbital": {"eV": -0.52, "percent_on_the_guest": 0}, "lowest_empty_orbital": {"eV": 1.19, "percent_on_the_guest": 1}}}}, "DD-RSH-CAM": {"moments_and_shares": "Hirshfeld's and Voronoi's, in our DFT code", "nearest_atoms_of_the_replaced_atom_Å": {"S": [2.97, 2.97, 2.97, 2.97, 2.97, 2.97]}, "by_charge": {"+1": {"nearest_atoms_Å": {"S": [1.82, 1.83, 1.83], "Pb": [3.28, 3.28, 3.33]}, "guest_off_its_site_Å": 1.41, "largest_move_of_a_host_atom_Å": 0.67, "the_cell's_moment_μB": 0, "highest_filled_orbital": {"eV": -0.56, "percent_on_the_guest": 0}, "lowest_empty_orbital": {"eV": 0.99, "percent_on_the_guest": 1}}}}}, "structure": {"host": {"relaxed_in": "r²SCAN+rVV10", "relaxed_by": "our DFT code", "cell": {"a": 5.942}, "sites": [["Pb", "4a", 0, 0, 0], ["S", "4b", 0.5, 0.5, 0.5]], "starting_structure": "a measured one from the Crystallography Open Database"}, "defect_in_r²SCAN+rVV10": {"supercell_vectors_Å": [[8.913, 0.0, -8.913], [0.0, 8.913, -8.913], [8.913, 8.913, 0.0]], "the_16_nearest_atoms_from_the_guest_by_charge_Å": {"+1": [["S", -0.73, 1.51, -0.73], ["S", -0.67, -0.65, 1.58], ["S", 1.58, -0.65, -0.67], ["Pb", -0.77, 2.28, 2.26], ["Pb", 2.27, 2.28, -0.77], ["Pb", 2.3, -0.8, 2.3], ["S", 2.15, 2.19, 2.15], ["S", -3.95, -0.8, -0.81], ["S", -0.81, -0.8, -3.95], ["S", -0.85, -3.98, -0.85], ["Pb", -3.78, 2.12, -0.75], ["Pb", -0.75, 2.12, -3.79], ["Pb", -0.74, -3.78, 2.14], ["Pb", 2.15, -3.77, -0.74], ["Pb", -3.76, -0.78, 2.16], ["Pb", 2.17, -0.79, -3.77]]}}}, "notes": {"on all the methods": ["Charges from +1 to −1 were calculated, in a supercell of 54 atoms whose images lie 12.6 Å apart. There, at one mean-value k-point, away from Γ, VASP relaxed 20 defect structures with PBEsol, and then, with r²SCAN+rVV10, the best at each charge that the defect held. A relaxation stops, often at its first step in the second functional, once it is predicted to gain under 4 meV more in the first or 8 meV in the second (16 after its first step), and that gain is counted. One that runs out of steps may have up to 50 meV left. The size correction (after Kumagai and Oba) uses a static permittivity of over 200. Of the structures in PBEsol, 12 began from random distortions, at a charge of +1. Where PBEsol left other forms near the best there, the lowest few were relaxed in r²SCAN+rVV10 too. That stage found no clearly lower state that is counted.", "Only the nearest neighbours are listed, so longer bonds may be left out.", "Every value leaves out spin–orbit coupling, which in r²SCAN+rVV10 narrows the host's gap by 0.48 eV (82%).", "The host was relaxed with its symmetry kept. On a coarser k-mesh that both codes took, VASP's gap with the supercell's PAW files differs from our DFT code's in HSE06 by +0.011 eV (+1.4%), and in DD-RSH-CAM by +0.051 eV (+8.7%). The conduction-band bottom is set by our DFT code's gap, so depths below it from VASP's cells would change by as much against VASP's own.", "DD-RSH-CAM's share of exact exchange comes from the electronic permittivity in r²SCAN, and wasn't made self-consistent. Fitted to the screening in the random-phase approximation on r²SCAN's bands, its inverse range is 1.22 Å⁻¹.", "Spin–orbit coupling closes the host's gap in r²SCAN, or nearly does, and may invert its bands, so that gap's change may understate how far the edges move.", "The search can still miss a lower structure. In 91 settled defects of a random sample, twelve further random starting structures at each charge that they held lowered the least energy at some Fermi level by over 0.1 eV in 11, in r²SCAN's first supercell. The median of those falls was 0.4 eV (17% of the gap), and the largest 1.9 eV. Counting unstable charges too, 27 of 424 states fell by over 0.1 eV. This record's values include no such further random structures.", "To scale any error here, 0.1 eV is 12% of this crystal's gap in HSE06. The tests and other runs of ours that the methods' notes cite mostly used earlier builds of the programs."], "on r²SCAN+rVV10": ["Aligned by the mean electrostatic potential, HSE06's valence-band top lies 0.15 eV below r²SCAN+rVV10's, and its conduction-band bottom 0.06 eV above r²SCAN+rVV10's, whose gap is 0.60 eV with the supercell's settings. Unless it is said below, a deep level stays put while those edges move, so its depth changes by that edge's shift.", "With r²SCAN+rVV10, VASP also relaxed the states that are stable or nearly so in a larger supercell, of 128 atoms whose images lie 16.8 Å apart, and corrected them likewise. That changed their energies by +0.24 eV at +1. In that cell they and the perfect crystal were last relaxed with four k-points in place of one, which by itself changed their energies by up to 0.03 eV. The results include those changes, while the structures are the first cell's. Any other charge takes the change of the nearest one that was repeated. Counting from the valence-band top, the first cell alone gave (+1/0) shallow, under 0.01 eV from the conduction-band bottom by a hydrogen-like model. A still larger cell might move the formation energy by up to as much again, either way.", "The level (+1/0) is shallow: no deeper state of its electron was found by a search that began in PBEsol, and a hydrogen-like model with a calculated band mass of 0.19 free-electron masses binds it by under 0.01 eV.", "At a charge of +1, it has 3 S at 1.83 Å, where Pb had 6 S at 2.97 Å (of which 3 S are now 4.11 to 4.16 Å away), and lies 1.4 Å off the site.", "The chemical potentials rest on energies at 0 K in r²SCAN+rVV10, by our DFT code, of the elements, the host and any competing phases, each relaxed within its symmetry and searched for lower magnetic states in small cells. Those phases were picked from lists of known and predicted crystals by earlier calculations and learned potentials' estimates, so one may have been missed. Unmeasured cells that seem to be only the host with a little of the guest weren't counted.", "The potentials depend on a compound of which our lists have no measured structure. If it isn't really so stable, the defect would usually cost less."], "on HSE06": ["Our DFT code then relaxed the perfect cell and two of the defect's structures in HSE06, on the same lattice but without dispersion forces. The perfect cell's atoms hardly moved. The valence-band top is the perfect cell's highest level, moved by HSE06's step from its k-point to the true top, and the gap of 0.8 eV is HSE06's by our DFT code.", "At each structure's end our DFT code searched for a lower electronic state, with the net spin free. The atoms were held in that search, so it can miss a state that is lower only once they have moved. For the states that count it found none more than 0.03 eV lower.", "With r²SCAN+rVV10, VASP also relaxed the states that are stable or nearly so in a larger supercell, of 128 atoms whose images lie 16.8 Å apart, and corrected them likewise. That changed their energies by +0.24 eV at +1. In that cell they and the perfect crystal were last relaxed with four k-points in place of one, which by itself changed their energies by up to 0.03 eV. HSE06 wasn't run in that cell, and its energies at those charges are given the same changes. Any other charge takes the change of the nearest one that was repeated.", "As the Fermi level rises through the gap, the defect's charge goes from +1 to 0. (+1/0) is shallow: no deeper state of its electron was found, and a hydrogen-like model with a calculated band mass of 0.19 free-electron masses binds it by under 0.01 eV. No negative state was found to be stable in the gap.", "Counting from the valence-band top, the study from r²SCAN+rVV10's energies, in the same gap, has (+1/0) shallow, under 0.01 eV from the conduction-band bottom by a hydrogen-like model.", "At a charge of +1, it has 3 S at 1.83 Å, where Pb had 6 S at 2.97 Å (of which 3 S are now 4.17 to 4.22 Å away), and lies 1.4 Å off the site.", "In HSE06 some of the charge is in a band at a charge of 0, so that state is left out.", "The defect's own relaxation in HSE06 gained 0.04 eV at +1.", "These further numbers aren't settled. A state at a charge of 0 isn't counted, since some of the charge is in a band. If it is counted, then by HSE06's own states, at +1 and 0, (+1/0) lies 0.26 eV inside the conduction band. The energy of so spread an electron depends on the cell. At its one k-point, the perfect crystal's lowest empty level lies 0.35 eV above the conduction-band bottom, and the electron gains up to 0.09 eV by exchange with itself.", "A shallow level's depth isn't the hybrid's own, since the model takes the mass and permittivity that the study in r²SCAN used."], "on DD-RSH-CAM": ["Our DFT code then relaxed the perfect cell and two of the defect's structures in DD-RSH-CAM, on the same lattice but without dispersion forces. The perfect cell's atoms hardly moved. The valence-band top is the perfect cell's highest level, moved by DD-RSH-CAM's step from its k-point to the true top, and the gap of 0.6 eV is DD-RSH-CAM's by our DFT code. DD-RSH-CAM's share of exact exchange falls from 100% at short range to 7% at long range, which is the inverse of the crystal's electronic permittivity, and is half way between at 0.4 Å.", "At each structure's end our DFT code searched for a lower electronic state, with the net spin free. The atoms were held in that search, so it can miss a state that is lower only once they have moved. For the states that count it found none more than 0.03 eV lower.", "With r²SCAN+rVV10, VASP also relaxed the states that are stable or nearly so in a larger supercell, of 128 atoms whose images lie 16.8 Å apart, and corrected them likewise. That changed their energies by +0.24 eV at +1. In that cell they and the perfect crystal were last relaxed with four k-points in place of one, which by itself changed their energies by up to 0.03 eV. DD-RSH-CAM wasn't run in that cell, and its energies at those charges are given the same changes. Any other charge takes the change of the nearest one that was repeated.", "As the Fermi level rises through the gap, the defect's charge goes from +1 to 0. (+1/0) is shallow: no deeper state of its electron was found, and a hydrogen-like model with a calculated band mass of 0.19 free-electron masses binds it by under 0.01 eV. No negative state was found to be stable in the gap.", "Counting from the valence-band top, the study from r²SCAN+rVV10's energies, in HSE06's gap of 0.8 eV, has (+1/0) shallow, under 0.01 eV from the conduction-band bottom by a hydrogen-like model.", "At a charge of +1, it has 3 S at 1.83 Å, where Pb had 6 S at 2.97 Å (of which 3 S are now 4.17 to 4.22 Å away), and lies 1.4 Å off the site.", "In DD-RSH-CAM some of the charge is in a band at a charge of 0, so that state is left out.", "The defect's own relaxation in DD-RSH-CAM gained 0.03 eV at +1.", "These further numbers aren't settled. A state at a charge of 0 isn't counted, since some of the charge is in a band. If it is counted, then by DD-RSH-CAM's own states, at +1 and 0, (+1/0) lies 0.25 eV inside the conduction band. The energy of so spread an electron depends on the cell. At its one k-point, the perfect crystal's lowest empty level lies 0.37 eV above the conduction-band bottom, and the electron gains up to 0.12 eV by exchange with itself.", "A shallow level's depth isn't the hybrid's own, since the model takes the mass and permittivity that the study in r²SCAN used."]}, "run_times": ["HSE06 single point, with a search for lower states, in our DFT code (54 atoms): 236 s on 8 vCPUs (AMD EPYC).", "HSE06 relaxation, with a search for lower states, in our DFT code, 3 runs (54 atoms): 85 to 659 s each on 8 vCPUs (AMD EPYC, Intel Xeon).", "HSE06 band edges of the host in our DFT code (2 atoms): 5 s on 16 vCPUs (AMD EPYC).", "DD-RSH-CAM single point, with a search for lower states, in our DFT code (54 atoms): 211 s on 8 vCPUs (AMD EPYC).", "DD-RSH-CAM relaxation, with a search for lower states, in our DFT code, 3 runs (54 atoms): 161 to 945 s each on 8 vCPUs (AMD EPYC, Intel Xeon).", "DD-RSH-CAM band edges of the host in our DFT code (2 atoms): 6 s on 16 vCPUs (AMD EPYC).", "HSE06 single point of a reference in our DFT code, 2 runs (1 to 12 atoms): 15 to 18 s each on 8 vCPUs (AMD EPYC).", "r²SCAN+rVV10 single point, with a search for lower states, in our DFT code, 2 runs (54 atoms): 29 to 34 s each on 8 vCPUs (AMD EPYC).", "r²SCAN+rVV10 single point of a reference in our DFT code, 2 runs (1 to 12 atoms): 2 to 3 s each on 8 vCPUs (AMD EPYC)."]}